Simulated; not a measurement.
{"formula": "PbZrS3", "space_group": "Pnma", "property": "infrared spectrum", "method": {"name": "r²SCAN, from the harmonic vibrations at Γ and the Born charges", "program": "dft", "known_error": "In our tests of r²SCAN on 200 measured infrared and Raman lines of 41 crystals, half of the frequencies were within 1.6% and nine in ten within 7%, soft ones worst, but no intensity was compared with a measurement."}, "notes": ["By symmetry, the optical modes are 10Ag + 5B1g + 10B2g + 5B3g, seen in Raman spectra alone; 9B1u + 4B2u + 9B3u, seen in infrared spectra alone; and 5Au, seen in neither.", "Only a few kinds of bond are examined in naming a mode's motion, so it may also stretch others.", "The lines are at their harmonic, transverse frequencies. Stability away from Γ wasn't calculated. Intensities are areas, averaged over directions and for a mole of the formula as it's written. A relative one has the largest as 100, and is null where symmetry forbids the line. Brackets give the direction of the field that is absorbed. Only the main shares of the kinetic energy are given.", "The values leave out spin–orbit coupling."], "caution": "The crystal's structure or ground state is in some doubt; see the notes after the results.", "values": {"infrared_active_lines": 22, "strongest_line_cm-1": 154, "its_intensity_km_per_mol": 1517, "total_intensity_km_per_mol": 3232, "highest_polar_longitudinal_frequency_cm-1": 339, "lines": [{"frequency_cm-1": 26, "symmetry": "Au", "relative_intensity": null, "raman_active": false, "kinetic_energy": "Pb 62%, S 19%, Zr 19%"}, {"frequency_cm-1": 26, "symmetry": "B1u (∥ c)", "relative_intensity": 0, "raman_active": false, "kinetic_energy": "Pb 56%, Zr 24%, S 19%"}, {"frequency_cm-1": 31, "symmetry": "B3u (∥ a)", "relative_intensity": 0, "raman_active": false, "kinetic_energy": "Pb 96%"}, {"frequency_cm-1": 33, "symmetry": "Ag", "relative_intensity": null, "raman_active": true, "kinetic_energy": "Pb 93%"}, {"frequency_cm-1": 37, "symmetry": "B2g", "relative_intensity": null, "raman_active": true, "kinetic_energy": "Pb 89%"}, {"frequency_cm-1": 38, "symmetry": "B1g", "relative_intensity": null, "raman_active": true, "kinetic_energy": "Pb 91%"}, {"frequency_cm-1": 40, "symmetry": "B3g", "relative_intensity": null, "raman_active": true, "kinetic_energy": "Pb 91%"}, {"frequency_cm-1": 47, "symmetry": "Ag", "relative_intensity": null, "raman_active": true, "kinetic_energy": "Pb 88%"}, {"frequency_cm-1": 52, "symmetry": "B1u (∥ c)", "relative_intensity": 5, "raman_active": false, "kinetic_energy": "Pb 42%, Zr 32%, S 26%"}, {"frequency_cm-1": 57, "symmetry": "Au", "relative_intensity": null, "raman_active": false, "kinetic_energy": "Zr 53%, Pb 32%, S 15%"}, {"frequency_cm-1": 57, "symmetry": "B2u (∥ b)", "relative_intensity": 0, "raman_active": false, "kinetic_energy": "Zr 47%, Pb 40%"}, {"frequency_cm-1": 63, "symmetry": "B2g", "relative_intensity": null, "raman_active": true, "kinetic_energy": "Pb 54%, Zr 26%, S 20%"}, {"frequency_cm-1": 72, "symmetry": "B3u (∥ a)", "relative_intensity": 3, "raman_active": false, "kinetic_energy": "Zr 52%, S 37%"}, {"frequency_cm-1": 73, "symmetry": "B1g", "relative_intensity": null, "raman_active": true, "kinetic_energy": "Zr 87%"}, {"frequency_cm-1": 73, "symmetry": "Ag", "relative_intensity": null, "raman_active": true, "kinetic_energy": "Zr 65%, S 31%"}, {"frequency_cm-1": 74, "symmetry": "B3g", "relative_intensity": null, "raman_active": true, "kinetic_energy": "Zr 88%"}, {"frequency_cm-1": 74, "symmetry": "B2g", "relative_intensity": null, "raman_active": true, "kinetic_energy": "Zr 42%, Pb 41%, S 17%"}, {"frequency_cm-1": 97, "symmetry": "B3u (∥ a)", "relative_intensity": 1, "raman_active": false, "kinetic_energy": "Zr 38%, S 32%, Pb 30%"}, {"frequency_cm-1": 98, "symmetry": "B1u (∥ c)", "relative_intensity": 2, "raman_active": false, "kinetic_energy": "Pb 37%, S 37%, Zr 26%"}, {"frequency_cm-1": 150, "symmetry": "Ag", "relative_intensity": null, "raman_active": true, "kinetic_energy": "Zr 51%, S 44%"}, {"frequency_cm-1": 153, "symmetry": "B2g", "relative_intensity": null, "raman_active": true, "kinetic_energy": "Zr 57%, S 40%"}, {"frequency_cm-1": 154, "symmetry": "B2u (∥ b)", "relative_intensity": 100, "raman_active": false, "kinetic_energy": "S 68%, Zr 29%", "motion": "stretches Zr–S"}, {"frequency_cm-1": 157, "symmetry": "Au", "relative_intensity": null, "raman_active": false, "kinetic_energy": "S 71%, Zr 27%", "motion": "stretches Zr–S"}, {"frequency_cm-1": 169, "symmetry": "B3u (∥ a)", "relative_intensity": 0, "raman_active": false, "kinetic_energy": "S 90%"}, {"frequency_cm-1": 175, "symmetry": "B1u (∥ c)", "relative_intensity": 4, "raman_active": false, "kinetic_energy": "S 83%"}, {"frequency_cm-1": 184, "symmetry": "Ag", "relative_intensity": null, "raman_active": true, "kinetic_energy": "S 84%"}, {"frequency_cm-1": 187, "symmetry": "B1g", "relative_intensity": null, "raman_active": true, "kinetic_energy": "S 88%", "motion": "stretches Zr–S"}, {"frequency_cm-1": 189, "symmetry": "B2g", "relative_intensity": null, "raman_active": true, "kinetic_energy": "S 87%"}, {"frequency_cm-1": 190, "symmetry": "B3g", "relative_intensity": null, "raman_active": true, "kinetic_energy": "S 90%", "motion": "stretches Zr–S"}, {"frequency_cm-1": 204, "symmetry": "B1g", "relative_intensity": null, "raman_active": true, "kinetic_energy": "S 96%"}, {"frequency_cm-1": 204, "symmetry": "B2u (∥ b)", "relative_intensity": 0, "raman_active": false, "kinetic_energy": "S 95%"}, {"frequency_cm-1": 207, "symmetry": "Au", "relative_intensity": null, "raman_active": false, "kinetic_energy": "S 95%"}, {"frequency_cm-1": 208, "symmetry": "B3g", "relative_intensity": null, "raman_active": true, "kinetic_energy": "S 95%"}, {"frequency_cm-1": 217, "symmetry": "B3u (∥ a)", "relative_intensity": 41, "raman_active": false, "kinetic_energy": "S 79%, Zr 15%"}, {"frequency_cm-1": 220, "symmetry": "B1u (∥ c)", "relative_intensity": 8, "raman_active": false, "kinetic_energy": "S 79%, Zr 17%", "motion": "stretches Zr–S"}, {"frequency_cm-1": 226, "symmetry": "Ag", "relative_intensity": null, "raman_active": true, "kinetic_energy": "S 92%"}, {"frequency_cm-1": 233, "symmetry": "B2u (∥ b)", "relative_intensity": 3, "raman_active": false, "kinetic_energy": "S 100%", "motion": "stretches Zr–S"}, {"frequency_cm-1": 234, "symmetry": "Au", "relative_intensity": null, "raman_active": false, "kinetic_energy": "S 100%", "motion": "stretches Zr–S"}, {"frequency_cm-1": 239, "symmetry": "B2g", "relative_intensity": null, "raman_active": true, "kinetic_energy": "S 88%"}, {"frequency_cm-1": 243, "symmetry": "B1g", "relative_intensity": null, "raman_active": true, "kinetic_energy": "S 100%", "motion": "stretches Zr–S"}, {"frequency_cm-1": 243, "symmetry": "B3g", "relative_intensity": null, "raman_active": true, "kinetic_energy": "S 100%", "motion": "stretches Zr–S"}, {"frequency_cm-1": 258, "symmetry": "B2g", "relative_intensity": null, "raman_active": true, "kinetic_energy": "S 84%, Zr 16%", "motion": "stretches Zr–S"}, {"frequency_cm-1": 259, "symmetry": "B3u (∥ a)", "relative_intensity": 7, "raman_active": false, "kinetic_energy": "S 90%", "motion": "stretches Zr–S"}, {"frequency_cm-1": 260, "symmetry": "Ag", "relative_intensity": null, "raman_active": true, "kinetic_energy": "S 82%, Zr 18%", "motion": "stretches Zr–S"}, {"frequency_cm-1": 270, "symmetry": "B3u (∥ a)", "relative_intensity": 12, "raman_active": false, "kinetic_energy": "S 82%, Zr 16%", "motion": "stretches Zr–S"}, {"frequency_cm-1": 277, "symmetry": "B1u (∥ c)", "relative_intensity": 3, "raman_active": false, "kinetic_energy": "S 84%", "motion": "stretches Zr–S"}, {"frequency_cm-1": 279, "symmetry": "B1u (∥ c)", "relative_intensity": 0, "raman_active": false, "kinetic_energy": "S 87%", "motion": "stretches Zr–S"}, {"frequency_cm-1": 286, "symmetry": "Ag", "relative_intensity": null, "raman_active": true, "kinetic_energy": "S 83%, Zr 16%", "motion": "stretches Zr–S"}, {"frequency_cm-1": 296, "symmetry": "B1u (∥ c)", "relative_intensity": 23, "raman_active": false, "kinetic_energy": "S 61%, Zr 38%", "motion": "stretches Zr–S"}, {"frequency_cm-1": 297, "symmetry": "B2g", "relative_intensity": null, "raman_active": true, "kinetic_energy": "S 88%", "motion": "stretches Zr–S"}, {"frequency_cm-1": 299, "symmetry": "Ag", "relative_intensity": null, "raman_active": true, "kinetic_energy": "S 78%, Zr 21%", "motion": "stretches Zr–S"}, {"frequency_cm-1": 311, "symmetry": "B2g", "relative_intensity": null, "raman_active": true, "kinetic_energy": "S 89%", "motion": "stretches Zr–S"}, {"frequency_cm-1": 322, "symmetry": "B1u (∥ c)", "relative_intensity": 0, "raman_active": false, "kinetic_energy": "S 98%", "motion": "stretches Zr–S"}, {"frequency_cm-1": 323, "symmetry": "B3u (∥ a)", "relative_intensity": 0, "raman_active": false, "kinetic_energy": "S 95%", "motion": "stretches Zr–S"}, {"frequency_cm-1": 327, "symmetry": "Ag", "relative_intensity": null, "raman_active": true, "kinetic_energy": "S 94%", "motion": "stretches Zr–S"}, {"frequency_cm-1": 333, "symmetry": "B2g", "relative_intensity": null, "raman_active": true, "kinetic_energy": "S 80%, Zr 20%", "motion": "stretches Zr–S"}, {"frequency_cm-1": 335, "symmetry": "B3u (∥ a)", "relative_intensity": 0, "raman_active": false, "kinetic_energy": "S 67%, Zr 32%", "motion": "stretches Zr–S"}]}, "structure": {"cell": {"a": 9.239, "b": 3.801, "c": 14.027}, "sites": [["Pb", "4c", 0.026, 0.25, 0.1734], ["Zr", "4c", 0.1659, 0.25, 0.5482], ["S", "4c", 0.0084, 0.25, 0.3952], ["S", "4c", 0.1708, 0.25, 0.9897], ["S", "4c", 0.2717, 0.25, 0.714]], "relaxed_in": "r²SCAN", "starting_structure": "a measured one from the Crystallography Open Database"}, "ground_state": {"method": "r²SCAN", "program": "dft", "energy_above_hull_meV_per_atom": 0, "magnetic_order": "none"}, "notes_on_the_results": {"notes": ["The Born charges, as means over directions and each element's atoms, are 3.21 for Pb, 4.98 for Zr and −2.73 for S. A line's dipole needn't follow from the mean Born charges, since their principal values run from 2.60 to 6.85 for Zr and from −4.02 to −1.71 for S.", "The remaining notes are on the crystal's structure and ground state.", "Spin–orbit coupling narrows the gap in r²SCAN little, if at all. In our tests on such compounds of Pb, Bi or Po, that gap was typically 20 to 30% narrower than HSE06's, which may itself be too wide."]}, "run_times": {"this_property": ["r²SCAN DFPT Γ-point phonons, permittivity and Born charges with their ground state (20 atoms, 36 k-points, further k-points of its own for the field's response): 1.9 min on 16 vCPUs (Intel Xeon)."]}}